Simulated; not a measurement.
{"formula": "Li6TeO6", "space_group": "R-3", "property": "phonon spectrum", "method": {"name": "harmonic phonons by finite displacements in r²SCAN", "program": "The DFT code for the forces and phonopy 4.13 for the interpolation, with our own scripts for the force constants and sums", "known_error": "In our tests of r²SCAN on insulators without moments, the highest optical frequency at Γ, without any longitudinal shift, was typically 1.3% from the measured one (91 crystals) and the entropy at 298 K 1.2% (62), with nine in ten within about 6 and 4%, but one soft polar mode was 30% too low."}, "notes": ["The force constants are from frozen waves at 6 distinct wavevectors, on a superlattice that is at least 13 Å across.", "The LO–TO splitting is from Born charges and ε∞ found by perturbation theory with r²SCAN.", "The optical frequencies at Γ are without the shift of the longitudinal modes.", "The sums over the modes are given whether or not the crystal survives to each temperature, and leave out anharmonicity and thermal expansion.", "An instability between the calculated wavevectors could be missed, as could a weak one to a uniform strain.", "The Debye temperature is that of a Debye spectrum with the same mean frequency, and can lie far from the usual one, which rests on the sound waves.", "The dispersion's lines are in the reciprocal axes of the conventional cell, and run from Γ up to the wave that doubles the primitive cell. A point with * is interpolated, which is least sure for the lowest branches, and can make a real mode imaginary. At ζ = 0 the longitudinal modes have their shift for that direction.", "Wavevectors q are in the reciprocal axes of the conventional cell. After ≡ comes the shortest equivalent one.", "The values leave out spin–orbit coupling.", "The remaining notes are on the crystal's structure and ground state.", "The gap in r²SCAN is typically 20 to 30% too narrow, by our tests."], "caution": "The crystal's structure or ground state is in some doubt; see the notes after the results.", "values": {"has_imaginary_modes": false, "highest_frequency_cm-1": 768, "optical_frequencies_at_gamma_cm-1": [122, 200, 200, 223, 223, 257, 308, 308, 309, 337, 348, 348, 361, 363, 363, 371, 430, 448, 448, 474, 474, 478, 479, 479, 513, 531, 538, 538, 557, 557, 619, 633, 633, 634, 634, 702], "highest_longitudinal_frequency_at_gamma_cm-1": 768, "frequencies_at_zone_boundary_cm-1": {"q = (1/2, 0, 1/2)": [60, 103, 126, 167, 169, 205, 226, 247, 256, 297, 306, 313, 323, 329, 350, 360, 378, 395, 403, 410, 414, 447, 456, 473, 474, 489, 498, 512, 523, 538, 548, 566, 590, 593, 624, 665, 666, 732, 736], "q = (0, 1/2, 1) ≡ (1/2, 1/2, 0)": [108, 125, 150, 164, 204, 212, 220, 231, 243, 288, 295, 308, 313, 329, 337, 368, 371, 388, 389, 400, 412, 438, 462, 463, 483, 486, 513, 524, 532, 534, 555, 561, 582, 602, 625, 675, 679, 717, 737], "q = (0, 0, 3/2) ≡ (0, 1, 1/2)": [139, 139, 147, 193, 193, 219, 219, 229, 269, 270, 270, 277, 287, 287, 318, 393, 393, 399, 406, 406, 427, 427, 432, 432, 468, 501, 510, 521, 521, 578, 578, 580, 582, 634, 634, 641, 681, 681, 730]}, "dispersion_cm-1": {"(ζ, 0, 0)": {"ζ = 0": [0, 0, 0, 122, 200, 223, 223, 253, 257, 307, 307, 309, 337, 348, 357, 361, 363, 371, 382, 430, 448, 448, 474, 474, 478, 479, 513, 531, 533, 538, 538, 557, 593, 619, 633, 634, 634, 702, 768], "ζ = 3/4*": [104, 133, 146, 172, 179, 205, 227, 246, 249, 289, 291, 302, 321, 326, 345, 357, 377, 384, 391, 413, 424, 426, 442, 466, 477, 488, 514, 518, 523, 548, 562, 565, 572, 610, 620, 674, 681, 713, 743], "ζ = 3/2": [108, 125, 150, 164, 204, 212, 220, 231, 243, 288, 295, 308, 313, 329, 337, 368, 371, 388, 389, 400, 412, 438, 462, 463, 483, 486, 513, 524, 532, 534, 555, 561, 582, 602, 625, 675, 679, 717, 737]}, "(ζ, ζ, 0)": {"ζ = 0": [0, 0, 0, 122, 200, 223, 223, 253, 257, 307, 307, 309, 337, 348, 357, 361, 363, 371, 382, 430, 448, 448, 474, 474, 478, 479, 513, 531, 533, 538, 538, 557, 593, 619, 633, 634, 634, 702, 768], "ζ = 1/3*": [79, 121, 142, 149, 195, 212, 223, 239, 257, 283, 303, 311, 320, 326, 340, 352, 367, 379, 387, 415, 428, 445, 465, 469, 477, 492, 510, 523, 525, 530, 555, 572, 579, 605, 626, 663, 668, 715, 746], "ζ = 1/2": [108, 125, 150, 164, 204, 212, 220, 231, 243, 288, 295, 308, 313, 329, 337, 368, 371, 388, 389, 400, 412, 438, 462, 463, 483, 486, 513, 524, 532, 534, 555, 561, 582, 602, 625, 675, 679, 717, 737]}, "(0, 0, ζ)": {"ζ = 0": [0, 0, 0, 122, 200, 200, 223, 223, 291, 307, 307, 337, 348, 348, 351, 363, 363, 366, 371, 430, 448, 448, 474, 474, 479, 479, 506, 531, 538, 538, 552, 557, 557, 633, 633, 634, 634, 702, 765], "ζ = 3/4": [114, 114, 162, 165, 165, 166, 240, 240, 255, 299, 299, 318, 338, 338, 359, 368, 368, 377, 397, 420, 420, 432, 432, 458, 476, 476, 515, 519, 519, 554, 554, 556, 559, 607, 607, 694, 694, 708, 746], "ζ = 3/2": [139, 139, 147, 193, 193, 219, 219, 229, 269, 270, 270, 277, 287, 287, 318, 393, 393, 399, 406, 406, 427, 427, 432, 432, 468, 501, 510, 521, 521, 578, 578, 580, 582, 634, 634, 641, 681, 681, 730]}}, "density_of_states": {"bin_width_cm-1": 40, "percent_of_modes": [0, 1, 3, 5, 4, 6, 5, 9, 7, 8, 8, 8, 7, 8, 6, 5, 4, 4, 3, 0]}, "mean_frequency_cm-1": 410, "mean_frequency_by_element_cm-1": {"Li": 403, "Te": 259, "O": 442}, "debye_temperature_of_the_mean_frequency_K": 786, "widest_gap_cm-1": 0, "zero_point_energy_meV_per_atom": 76.2, "vibrational_free_energy_meV_per_atom": {"50 K": 76, "100 K": 75, "200 K": 70, "298 K": 58, "600 K": -13, "1000 K": -162}, "vibrational_entropy_J_per_K_mol_atoms": {"50 K": 0.5, "100 K": 2.5, "200 K": 8.6, "298 K": 14.9, "600 K": 29.4, "1000 K": 41.4}, "isochoric_heat_capacity_J_per_K_mol_atoms": {"50 K": 1.3, "100 K": 5.1, "200 K": 13.1, "298 K": 17.9, "600 K": 22.8, "1000 K": 24.1}, "isochoric_specific_heat_at_298_K_J_per_g_K": 0.877, "mean_on_site_force_constant_N_per_m": {"Li": 74, "Te": 801, "O": 215}, "rms_displacement_along_one_axis_at_298_K_Å": {"Li": 0.117, "Te": 0.061, "O": 0.086}, "rms_displacement_along_one_axis_at_0_K_Å": {"Li": 0.085, "Te": 0.029, "O": 0.056}, "rms_displacement_by_axis_at_298_K_Å": {"Li": {"c": 0.108, "perpendicular to c": 0.122}, "Te": {"c": 0.059, "perpendicular to c": 0.063}, "O": {"c": 0.085, "perpendicular to c": 0.086}}}, "structure": {"cell": {"a": 7.889, "c": 6.96}, "sites": [["Li", "18f", 0.0272, 0.2685, 0.6731], ["Te", "3a", 0, 0, 0], ["O", "18f", 0.0642, 0.225, 0.1592]], "relaxed_in": "r²SCAN", "starting_structure": "a measured one from the Crystallography Open Database"}, "ground_state": {"method": "r²SCAN", "program": "dft", "energy_above_hull_meV_per_atom": 0, "magnetic_order": "none"}, "notes_on_the_results": {"notes": ["The zone's boundary is listed only where a wave doubles the cell. The softest mode there has 50% of its kinetic energy on Te, 38% on O and 12% on Li, and moves the atoms mostly perpendicular to c. O moves furthest.", "The spectrum has no gap wider than 6 cm⁻¹.", "The remaining notes are on the crystal's structure and ground state.", "Learned potentials relaxed some other structures of this formula and put them higher, and DFT didn't calculate them, so one may still be lower."]}, "run_times": {"this_property": ["r²SCAN single point, 15 runs (13 atoms, 128 k-points): 11 to 19 s each on 4 vCPUs (AMD EPYC), summing to 4.2 min.", "r²SCAN single point, 76 runs: from 5 s (26 atoms, 64 k-points) to 35 s (52 atoms, 32 k-points) on 16 vCPUs, summing to 18 min.", "r²SCAN DFPT permittivity and Born charges with their ground state (13 atoms, 100 k-points, further k-points of its own for the field's response): 10 s on 16 vCPUs (AMD EPYC).", "phonopy, phonon spectrum and thermal properties from given force constants (13 atoms): 8 s on 4 vCPUs (Intel Xeon).", "phonopy, phonon density of states from given force constants (13 atoms): 4 s on 4 vCPUs (Intel Xeon).", "phonopy, phonon dispersion from given force constants (13 atoms): 1 s on 4 vCPUs (Intel Xeon).", "Together these used 5.1 vCPU-hours."]}}